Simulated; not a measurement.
{"title": "Diffusion of Ir through RuTi, by Ru vacancies", "series": ["Guests in RuTi, on the Ru site", "Ir in intermetallic compounds, on a host atom's site"], "method": "Plane-wave PAW DFT in our DFT code, in a neutral periodic cell of the ideal crystal, of fixed size, at 0 K, with no zero-point energy or spin–orbit coupling. The learned potential PET-OMat-S 1.0 proposed starting structures, and gives none of the values. r²SCAN relaxed them with quicker settings: a 2×2×2 k-mesh, a smearing of 0.2 eV, coarser grids, larger cores for a host's late metals, and plane waves that fade out around 390 eV. r²SCAN's energies are single points at those structures, on a 5×5×5 mesh (interpolated from a coarser one) with that cutoff at 570 eV and a search for lower electronic and magnetic states, and are extrapolated from a smearing of 0.1 eV to none. PBEsol, RPBE and optB86b-vdW gave single points on the coarse mesh, with spin only where r²SCAN has moments and with those structures stretched to each one's own lattice, and take r²SCAN's correction for the mesh.", "search": "The potential found 6 forms and tried 33 paths between them. r²SCAN then made 6 relaxations, screened the saddles that could matter by single points, and made 4 climbing-image elastic bands, from bent starts. No saddle's vibrations were calculated. The search allows one vacancy, within 5.6 Å of the guest, and at most one host atom on a wrong site, so it leaves out clusters of vacancies. This is diffusion through the perfect lattice, while in a real film grain boundaries are often much faster.", "definitions": "The migration barrier is the highest saddle of the lowest path found on which the guest can travel without end, over the defect's lowest form. The pair has to travel as a whole, so the vacancy must also get round the guest, or leave it and come back. A binding energy is positive where the two attract. The activation energies are the highest saddle over the lone guest on its site, with and without the cost of making the vacancy, and hold at low temperature while few guests are paired. But where a vacancy costs less than the binding energy, most guests on these sites are paired in equilibrium, so the one with equilibrium vacancies counts from the pair, and equals the migration barrier. Clusters aren't allowed for. A guest that prefers another sort of site has to pay that difference too. A removed host atom goes to a reservoir at either of two limits. Each is where the host meets that pure element (hexagonal close-packed Ru; hexagonal close-packed Ti) or, if that comes first, where the other element's vacancies cost nothing. Each method has its own limits, which are named as in r²SCAN. These are outer bounds, which ignore antisites, the host's other compounds and any that the guest would form. A relaxation volume is by how much the defect would swell a free crystal, and directions are on the conventional cell's three axes.", "known_errors": "Against measurements, the main method's activation energies with equilibrium vacancies, taken at a pure element's chemical potential or midway between the two and not at these records' narrower limits, were 51% off on average (2.25 eV, and at worst 101% too high, for Mo in MoSi₂) for 10 cases in TiC, ZrC, NbC, NiAl, MoSi₂, TiSi₂, CoSi₂ and TiN, and 9 were too high. That misses our mark for the values. The other functionals erred alike. The cell's size and the search's limits explain a part. The rest, which wasn't tested, is probably that real samples are off stoichiometry, and diffuse by clusters of defects or along boundaries. So diffusion in a real film may be many decades faster. The barrier wasn't checked apart from the other terms. In tests, a final mesh 1.6 times as dense moved 9 barriers by 0.01 eV on average (0.4% of their size, and 0.03 eV at most), and 21 vacancies' formation energies by 0.03 eV on average (1.4% of their size, and 0.13 eV at most). Cells of twice the size moved 14 barriers by 0.09 eV on average (3.0% of their size, and 0.39 eV at most), and 12 vacancies' formation energies by 0.07 eV on average (2.3% of their size, and 0.29 eV at most). VASP in our DFT code's place moved 7 barriers by 0.01 eV on average (0.3% of their size, and 0.02 eV at most), and 4 vacancies' formation energies by 0.01 eV on average (0.3% of their size, and 0.02 eV at most). The search can miss a lower path or form. Of 53 routes that a test searched again, twice as hard and with other potentials, 4 ended with a saddle or a resting form over 0.1 eV lower, and 2 with one that much higher, by up to 23% of the barrier. Binding energies are less sure in proportion. The denser mesh moved 7 of them by 0.03 eV on average (9% of their size, and 0.06 eV at most), and the larger cells moved 10 by 0.04 eV (10%, and 0.14 eV at most).", "doubts": ["Some of these results are doubtful; see the notes after them."], "host": {"name": "RuTi", "structure": "CsCl type", "space_group": "Pm-3m (221)", "r²SCAN lattice constants, Å": [3.066, 3.066, 3.066], "r²SCAN bulk modulus, GPa": 229, "supercell": "108 sites, at least 13.01 Å from their images", "formation energy, eV per atom": {"r²SCAN": -0.85, "PBEsol": -0.75, "RPBE": -0.74, "optB86b-vdW": -0.76}, "r²SCAN mean Bader charges, e": {"Ru": -1.45, "Ti": 1.45}, "r²SCAN chemical potentials, in eV from the pure elements'": {"Ru-rich": {"Ru": 0.0, "Ti": -1.7}, "Ti-rich": {"Ru": -1.7, "Ti": 0.0}}}, "values": {"migration barrier, eV": {"r²SCAN": 4.96, "PBEsol": 4.53, "RPBE": 4.36, "optB86b-vdW": 4.43}, "vacancy's formation energy, eV": {"against pure Ru": {"r²SCAN": 2.89, "PBEsol": 2.72, "RPBE": 2.51, "optB86b-vdW": 2.67}, "Ru-rich": {"r²SCAN": 2.89, "PBEsol": 2.72, "RPBE": 2.51, "optB86b-vdW": 2.67}, "Ti-rich": {"r²SCAN": 1.19, "PBEsol": 1.21, "RPBE": 1.03, "optB86b-vdW": 1.14}}, "activation energy with equilibrium vacancies, eV": {"Ru-rich": {"r²SCAN": 7.64, "PBEsol": 7.12, "RPBE": 6.72, "optB86b-vdW": 6.98}, "Ti-rich": {"r²SCAN": 5.95, "PBEsol": 5.61, "RPBE": 5.24, "optB86b-vdW": 5.45}}, "binding energy of the lowest pair, eV": {"r²SCAN": 0.21, "PBEsol": 0.13, "RPBE": 0.15, "optB86b-vdW": 0.12}, "activation energy at a fixed concentration of vacancies, eV": {"r²SCAN": 4.75, "PBEsol": 4.4, "RPBE": 4.21, "optB86b-vdW": 4.31}, "r²SCAN binding energy of a pair 5.31 Å apart, partly with the quicker settings, eV": 0.04, "the path's highest hop that moves the guest": {"in which": "the guest moves 2.55 Å and an atom of Ti moves 2.42 Å", "its top over the lowest pair, eV": {"r²SCAN": 4.33, "PBEsol": 3.89, "RPBE": 3.72, "optB86b-vdW": 3.72}}, "directions": "That barrier is for travel in all three dimensions.", "agreement": "r²SCAN, PBEsol, RPBE and optB86b-vdW put the migration barrier from 4.36 to 4.96 eV, a spread of 12% of r²SCAN's value."}, "rates": {"about": "Each is log₁₀ of a rate in s⁻¹, as ν exp(−E/kT) with that functional's energy. ν is 3.6 THz, the frequency in a sine-shaped well of the limiting hop's r²SCAN height, length and mass. That leaves out the entropy and the number of equivalent hops, which can add two or more decades, and an error of 0.1 eV is 0.75 decades at 400 °C.", "one pair's passages over the highest saddle": {"100 °C": {"r²SCAN": -54.5, "PBEsol": -48.7, "RPBE": -46.3, "optB86b-vdW": -47.3}, "400 °C": {"r²SCAN": -24.6, "PBEsol": -21.4, "RPBE": -20.1, "optB86b-vdW": -20.6}, "800 °C": {"r²SCAN": -10.7, "PBEsol": -8.7, "RPBE": -7.9, "optB86b-vdW": -8.3}}}, "the lowest form, in r²SCAN": {"form": "The guest is on a site of Ru, 0.0 Å from its centre. Empty site: Ru (3.1 Å from the guest).", "guest's nearest atoms' distances, Å": {"Ti": [2.65, 2.65, 2.65, 2.65, 2.67, 2.67, 2.67, 2.67], "Ru": [3.06, 3.06, 3.06, 3.06, 3.06]}, "guest's Bader charge, e": -2.09, "guest's Bader volume, Å³": 23.8, "guest's moment, μB": 0.0, "relaxation volume, Å³": -2.9, "atoms around the guest (x y z from it, Å)": "Ti 1.50 1.50 1.59; Ti -1.50 -1.50 1.59; Ti 1.50 -1.50 1.59; Ti -1.50 1.50 1.59; Ti -1.55 -1.55 -1.54; Ti -1.55 1.55 -1.54; Ti 1.55 1.55 -1.54; Ti 1.55 -1.55 -1.54; Ru -3.06 0.00 0.00; Ru 0.00 3.06 0.00; Ru 0.00 -3.06 0.00; Ru 3.06 0.00 0.00; Ru 0.00 0.00 -3.06"}, "the highest saddle, in r²SCAN": {"on a hop in which": "an atom of Ti moves 2.38 Å and an atom of Ti moves 2.38 Å", "guest's nearest atoms' distances, Å": {"Ti": [2.42, 2.42, 2.99, 3.02, 3.02, 3.03, 3.04], "Ru": [2.69, 2.69, 2.72, 2.72, 2.76, 2.76]}, "guest's Bader charge, e": -1.31, "guest's Bader volume, Å³": 19.6, "guest's moment, μB": 0.06, "relaxation volume, Å³": 0.7, "atoms around the guest (x y z from it, Å)": "Ti -1.26 -1.63 -1.26; Ti 1.13 -1.82 1.13; Ru 1.56 1.54 -1.56; Ru -1.56 1.54 1.56; Ru -1.58 1.55 -1.58; Ru 1.58 1.55 1.58; Ru 1.62 -1.54 -1.61; Ru -1.62 -1.54 1.62; Ti 0.00 2.99 0.00; Ti 0.00 -0.01 3.02; Ti 3.02 -0.01 0.00; Ti 0.01 0.00 -3.03; Ti -3.04 0.00 0.01"}, "path": {"about": "Energies here are r²SCAN's with the quicker settings, over form A, which is the lowest with the final ones. These hops can be repeated without end, and each round advances the guest by 3.07 Å along [0 1 0] on average.", "forms": {"A": {"energy, eV": 0.0, "form": "The guest is on a site of Ru, 0.0 Å from its centre. Empty site: Ru (3.1 Å from the guest)."}, "B": {"energy, eV": 0.16, "form": "The guest is on a site of Ru, 0.0 Å from its centre. Empty site: Ru (4.3 Å from the guest)."}, "C": {"energy, eV": 3.54, "form": "The guest is on a site of Ti, 0.17 Å from its centre. Empty or shared site: Ru (2.6 Å from the guest). An atom of Ti (2.4 Å from the guest) stands on a site of Ru."}}, "hops": [{"from": "A", "to": "B", "in which": "an atom of Ru moves 3.08 Å", "top, eV": 4.46}, {"from": "B", "to": "C", "in which": "the guest moves 2.55 Å and an atom of Ti moves 2.42 Å", "top, eV": 4.38}, {"from": "C", "to": "C", "in which": "an atom of Ti moves 2.38 Å and an atom of Ti moves 2.38 Å", "top, eV": 5.01}, {"from": "C", "to": "B", "in which": "the guest moves 2.55 Å and an atom of Ti moves 2.42 Å", "top, eV": 4.38}, {"from": "B", "to": "A", "in which": "an atom of Ru moves 3.08 Å", "top, eV": 4.46}]}, "notes_on_the_results": {"doubts": ["A host atom's hop limits the path, and atoms can take wrong sites well under its top. Cycles with two host atoms on wrong sites weren't tried, so the barrier is an upper bound."]}, "run_times": ["r²SCAN relaxation of the perfect supercell, in our DFT code (108 atoms): 68 s on 16 vCPUs (AMD EPYC).", "r²SCAN single points at the full cutoff, on the fine mesh with a search for lower electronic states, and on the coarse mesh, in our DFT code, 6 runs (107 to 108 atoms): 36 to 61 s each on one H100.", "single points in PBEsol, RPBE, optB86b-vdW, in our DFT code, 4 runs (107 to 108 atoms): 11 to 50 s each on one H100.", "relaxations of a reference crystal or molecule in each functional, in our DFT code, 8 runs (1 to 2 atoms): 8 to 21 s each on 8 vCPUs (AMD EPYC, AMD EPYC 9755).", "a search for forms and paths with the learned potential PET-OMat-S 1.0, which only proposes structures (107 atoms): 300 s on 8 vCPUs (AMD EPYC).", "a stretch of the search for the lowest path, which is many r²SCAN relaxations and elastic bands, in our DFT code (107 atoms): 248 s on one H100.", "a search for single sites' forms with the learned potential PET-OMat-S 1.0, which only proposes structures, 2 runs (107 to 108 atoms): 28 to 382 s each on 4 vCPUs (AMD EPYC).", "r²SCAN relaxations of one site, in our DFT code, 2 runs (107 to 108 atoms): 60 to 303 s each on 8 vCPUs (AMD EPYC, AMD EPYC 9755)."]}